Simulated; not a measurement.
{"formula": "CeCuGeH", "space_group": "P-3m1", "property": "electric field gradients and quadrupole couplings", "method": {"name": "r²SCAN", "program": "dft", "known_error": "In our tests on 74 crystals, none a known magnet or with a U, 83 quadrupole couplings lay typically 10% from the measured ones, but small ones can be far off, and in four salts with nearly degenerate d orbitals Fe's Mössbauer splittings were mostly 1.6 to 3 times too large."}, "notes": ["The gradients are for atoms at rest. Vzz is the tensor's principal value of largest size. A coupling is the size of eQVzz/h, for the isotope's tabulated quadrupole moment Q (Stone, IAEA, INDC(NDS)-0833, 2021). A site's number counts its element's sites in the structure's order.", "Spin–orbit coupling is left out, which can move the gradients at and beside Ce. In our tests it moved some heavy elements' by next to nothing, and Bi's in Bi₂Se₃ by over half.", "The gradients are those of the magnetic state, whose order, uneven filling of the orbitals or slight distortion can give a site a gradient or an asymmetry that the structure's symmetry forbids. Where it makes a site's atoms differ, the largest is given. An NQR line leaves out the hyperfine field of that order, which would split it.", "Our tests had no ²H.", "The remaining notes are on the crystal's structure and ground state.", "r²SCAN leaves the 4f electron of trivalent Ce at the Fermi level, which can make an insulator a metal. A partly filled 4f shell has several states in r²SCAN, and a calculation can end in one that is up to 0.1 eV per atom above the lowest.", "r²SCAN can give a metal moments that are too large, or that the real one lacks, and can choose the wrong order."], "caution": "Some of these results are doubtful; see the notes after them.", "values": {"sites": {"Ce1": {"Vzz_1e21_V_per_m2": null}, "Ce2": {"Vzz_1e21_V_per_m2": null}, "Cu": {"Vzz_1e21_V_per_m2": -0.06, "asymmetry": 0.78, "Vzz_axis": "at 59° to the line to its nearest atom, an H", "isotope": "63Cu", "quadrupole_coupling_size_MHz": 0.324, "highest_NQR_line_MHz": 0.178}, "Ge": {"Vzz_1e21_V_per_m2": 7.32, "asymmetry": 0.04, "isotope": "73Ge", "quadrupole_coupling_size_MHz": 34.7, "highest_NQR_line_MHz": 5.78}, "H": {"Vzz_1e21_V_per_m2": 0.21, "asymmetry": 0.02, "isotope": "2H", "quadrupole_coupling_size_MHz": 0.015, "highest_NQR_line_MHz": 0.011}}}, "structure": {"cell": {"a": 4.165, "c": 8.396}, "sites": [["Ce", "1a", 0, 0, 0], ["Ce", "1b", 0, 0, 0.5], ["Cu", "2d", "1/3", "2/3", 0.2387], ["Ge", "2d", "1/3", "2/3", 0.7235], ["H", "2d", "1/3", "2/3", 0.041]], "relaxed_in": "r²SCAN", "starting_structure": "a calculated one from the Materials Project"}, "ground_state": {"method": "r²SCAN", "program": "dft", "energy_above_hull_meV_per_atom": 6, "magnetic_order": "antiferromagnetic"}, "notes_on_the_results": {"notes": ["In 10²¹ V/m², Vzz comes out as +3.89 (asymmetry 0.20) at Ce1 and −2.26 (asymmetry 0.80) at Ce2. That isn't given as a value, since the f shell may be partly filled, and this calculation can't be relied on for which of its orbitals are filled.", "At Cu, a coarser mesh of k-points changes the gradient by 60%.", "By Löwdin's projections, Cu's d orbitals hold 9.65 electrons, and dxy + dx²−y² − (dxz + dyz)/2 − dz² is 0.00, with z along the axis of Vzz. These counts move charge from anions to cations, so they compare only between sites with like neighbours, and to about 0.03 electron. A positive imbalance makes Vzz more positive, but uneven p orbitals, which aren't counted, often outweigh it.", "At Ge and H, a coarser mesh of k-points may change the gradient by up to a quarter, or by 0.04 × 10²¹ V/m² where it is small.", "The remaining notes are on the crystal's structure and ground state.", "The crystal lies 6 meV per atom above another structure of this formula, one from Alexandria in space group P3m1.", "In its magnetic order, a distortion shifts atoms by up to 0.01 Å, which is averaged out in the structure that is given."]}, "run_times": {"this_property": ["r²SCAN single point with electric field gradients (32 atoms, 200 k-points, spin-polarised): 4.6 min on 32 vCPUs (Intel Xeon).", "r²SCAN single point with electric field gradients, 2 runs (32 atoms, 108 k-points, spin-polarised): 2.5 to 24 min each on 16 vCPUs.", "r²SCAN single point (32 atoms, 216 k-points, spin-polarised): 19 min on 16 vCPUs (Intel Xeon).", "Together these used 15 vCPU-hours."]}}